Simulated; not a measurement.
{"formula": "CaCr2(P2O7)2", "space_group": "P1", "property": "electric field gradients and quadrupole couplings", "method": {"name": "r²SCAN+U (U = 1 eV on Cr)", "program": "dft", "known_error": "In our tests on 74 crystals, none a known magnet or with a U, 83 quadrupole couplings lay typically 10% from the measured ones, but small ones can be far off, and in four salts with nearly degenerate d orbitals Fe's Mössbauer splittings were mostly 1.6 to 3 times too large."}, "notes": ["The gradients are for atoms at rest. Vzz is the tensor's principal value of largest size. A coupling is the size of eQVzz/h, for the isotope's tabulated quadrupole moment Q (Stone, IAEA, INDC(NDS)-0833, 2021). A site's number counts its element's sites in the structure's order.", "The gradients are those of the magnetic state, whose order, uneven filling of the orbitals or slight distortion can give a site a gradient or an asymmetry that the structure's symmetry forbids. Where it makes a site's atoms differ, the largest is given. An NQR line leaves out the hyperfine field of that order, which would split it.", "The remaining notes are on the crystal's structure and ground state.", "In our tests on oxides, the gap in r²SCAN with a U missed measured ones by 0.5 eV on average, and was about as often too wide as too narrow.", "r²SCAN+U can choose the wrong magnetic order, or give one to a crystal that really has none."], "caution": "Some of these results are doubtful; see the notes after them.", "structure": {"cell": {"a": 6.276, "b": 6.311, "c": 6.923, "alpha": 65.06, "beta": 86.52, "gamma": 82.13}, "sites": [["Ca", "1a", -0.0132, -0.0024, 0.007], ["Cr", "1a", 0.5365, 0.5625, 0.1254], ["Cr", "1a", 0.8247, 0.7178, 0.7015], ["P", "1a", 0.0526, 0.4327, 0.1634], ["P", "1a", 0.3067, 0.8494, 0.6784], ["P", "1a", 0.5683, 0.9853, 0.2702], ["P", "1a", 0.7821, 0.2998, 0.5644], ["O", "1a", 0.1252, 0.2426, 0.0958], ["O", "1a", 0.1362, 0.7017, 0.675], ["O", "1a", 0.2184, 0.5948, 0.1492], ["O", "1a", 0.2342, 0.033, 0.7561], ["O", "1a", 0.3848, 0.9749, 0.4373], ["O", "1a", 0.513, 0.6886, 0.7988], ["O", "1a", 0.5148, 0.8768, 0.1243], ["O", "1a", 0.5833, 0.4259, 0.4327], ["O", "1a", 0.5988, 0.241, 0.1379], ["O", "1a", 0.7781, 0.8514, 0.3924], ["O", "1a", 0.7819, 0.0361, 0.6988], ["O", "1a", 0.8392, 0.3957, 0.7204], ["O", "1a", 0.8515, 0.6028, 0.0351], ["O", "1a", 0.9791, 0.325, 0.4032]], "relaxed_in": "r²SCAN+U (U = 1 eV on Cr)", "starting_structure": "a calculated one from the Alexandria database"}, "values": {"sites": {"Ca": {"Vzz_1e21_V_per_m2": 2.83, "asymmetry": 0.98, "isotope": "43Ca", "quadrupole_coupling_size_MHz": 2.79, "highest_NQR_line_MHz": 0.537}, "Cr1": {"Vzz_1e21_V_per_m2": 2.27, "asymmetry": 0.96, "isotope": "53Cr", "quadrupole_coupling_size_MHz": 8.23, "highest_NQR_line_MHz": 4.7}, "Cr2": {"Vzz_1e21_V_per_m2": 2.87, "asymmetry": 0.31, "isotope": "53Cr", "quadrupole_coupling_size_MHz": 10.4, "highest_NQR_line_MHz": 5.29}, "P1": {"Vzz_1e21_V_per_m2": -5.47, "asymmetry": 0.85}, "P2": {"Vzz_1e21_V_per_m2": 6.27, "asymmetry": 0.65}, "P3": {"Vzz_1e21_V_per_m2": 4.51, "asymmetry": 0.5}, "P4": {"Vzz_1e21_V_per_m2": 5.85, "asymmetry": 0.34}, "O1": {"Vzz_1e21_V_per_m2": 7.95, "asymmetry": 0.14, "Vzz_axis": "towards a neighbouring P", "isotope": "17O", "quadrupole_coupling_size_MHz": 4.92, "highest_NQR_line_MHz": 1.47}, "O2": {"Vzz_1e21_V_per_m2": 10.3, "asymmetry": 0.12, "Vzz_axis": "at 15° to its shortest bond (to P)", "isotope": "17O", "quadrupole_coupling_size_MHz": 6.35, "highest_NQR_line_MHz": 1.9}, "O3": {"Vzz_1e21_V_per_m2": 9.14, "asymmetry": 0.55, "Vzz_axis": "at 12° to its shortest bond (to P)", "isotope": "17O", "quadrupole_coupling_size_MHz": 5.66, "highest_NQR_line_MHz": 1.61}, "O4": {"Vzz_1e21_V_per_m2": 7.99, "asymmetry": 0.31, "Vzz_axis": "towards a neighbouring P", "isotope": "17O", "quadrupole_coupling_size_MHz": 4.94, "highest_NQR_line_MHz": 1.46}, "O5": {"Vzz_1e21_V_per_m2": 14.6, "asymmetry": 0.19, "Vzz_axis": "at 17° to its shortest bond (to P)", "isotope": "17O", "quadrupole_coupling_size_MHz": 9.05, "highest_NQR_line_MHz": 2.69}, "O6": {"Vzz_1e21_V_per_m2": -9.62, "asymmetry": 0.91, "Vzz_axis": "at 82° to its shortest bond (to P)", "isotope": "17O", "quadrupole_coupling_size_MHz": 5.96, "highest_NQR_line_MHz": 1.6}, "O7": {"Vzz_1e21_V_per_m2": 10.2, "asymmetry": 0.1, "Vzz_axis": "towards a neighbouring P", "isotope": "17O", "quadrupole_coupling_size_MHz": 6.3, "highest_NQR_line_MHz": 1.89}, "O8": {"Vzz_1e21_V_per_m2": 9.96, "asymmetry": 0.34, "Vzz_axis": "at 15° to its shortest bond (to P)", "isotope": "17O", "quadrupole_coupling_size_MHz": 6.17, "highest_NQR_line_MHz": 1.81}, "O9": {"Vzz_1e21_V_per_m2": 10.3, "asymmetry": 0.44, "Vzz_axis": "towards a neighbouring P", "isotope": "17O", "quadrupole_coupling_size_MHz": 6.4, "highest_NQR_line_MHz": 1.85}, "O10": {"Vzz_1e21_V_per_m2": 9.29, "asymmetry": 0.8, "Vzz_axis": "at 14° to its shortest bond (to P)", "isotope": "17O", "quadrupole_coupling_size_MHz": 5.75, "highest_NQR_line_MHz": 1.57}, "O11": {"Vzz_1e21_V_per_m2": 10.4, "asymmetry": 0.26, "Vzz_axis": "towards a neighbouring P", "isotope": "17O", "quadrupole_coupling_size_MHz": 6.47, "highest_NQR_line_MHz": 1.92}, "O12": {"Vzz_1e21_V_per_m2": 9.76, "asymmetry": 0.5, "Vzz_axis": "towards a neighbouring P", "isotope": "17O", "quadrupole_coupling_size_MHz": 6.04, "highest_NQR_line_MHz": 1.74}, "O13": {"Vzz_1e21_V_per_m2": 8.34, "asymmetry": 0.74, "Vzz_axis": "towards a neighbouring P", "isotope": "17O", "quadrupole_coupling_size_MHz": 5.16, "highest_NQR_line_MHz": 1.42}, "O14": {"Vzz_1e21_V_per_m2": 14.5, "asymmetry": 0.18, "Vzz_axis": "at 17° to its shortest bond (to P)", "isotope": "17O", "quadrupole_coupling_size_MHz": 8.96, "highest_NQR_line_MHz": 2.67}}}, "ground_state": {"method": "r²SCAN+U", "program": "dft", "energy_above_hull_meV_per_atom": 19, "magnetic_order": "antiferromagnetic"}, "notes_on_the_results": {"notes": ["By Löwdin's projections, O11's p orbital along the axis of Vzz holds 1.54 electrons, and the two across it 1.79 each on average; O14's p orbital along the axis of Vzz holds 1.48 electrons, and the two across it 1.82 each on average; O5's p orbital along the axis of Vzz holds 1.48 electrons, and the two across it 1.82 each on average. These counts move charge from anions to cations, so they compare only between sites with like neighbours, and to about 0.03 electron. In our tests such counts followed large changes of a gradient, but not always those of about 10%.", "Where the asymmetry is near 1, Vzz's sign and axis say little."]}, "run_times": {"this_property": ["r²SCAN+U single point with electric field gradients (42 atoms, 90 k-points, spin-polarised): 83 s on 16 vCPUs (AMD EPYC).", "r²SCAN+U single point (42 atoms, 90 k-points, spin-polarised): 1.8 min on 16 vCPUs (AMD EPYC).", "Together these used 51 vCPU-minutes."]}}